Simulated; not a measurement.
{"formula": "YSbS3", "space_group": "P2_1/m", "property": "point defect", "of": {"defect": "Te on Sb's site"}, "method": {"name": "HSE06 supercell at one k-point, with the atoms held where r²SCAN+rVV10 left them after a search in PBEsol, and corrected for its size", "program": "VASP 6.6.1, with our DFT code for the band gap and the permittivities, our DFT code for the step to the valence-band top, and pydefect 0.10.1 for the correction", "known_error": "Twenty donors' levels were 0.13 eV from measured ones on average, but the eight deeper than 0.1 eV were 0.3 off and the worst 1.2. Any check of this hybrid's levels against measurement, here or in the notes, used r²SCAN's step from the supercell's highest filled level to the valence-band top. None was repeated with the hybrid's own step, which is used here. That step is calculated in our DFT code, and is taken to be the same in VASP."}, "notes": ["Charges from +1 to −1 were calculated, in a supercell of 50 atoms whose images lie 11.0 Å apart. There, at one mean-value k-point, away from Γ, VASP relaxed eleven defect structures with PBEsol, and then, with r²SCAN+rVV10, the best at each charge that the defect held. A relaxation stops, often at its first step in the second functional, once it is predicted to gain under 4 meV more in the first or 8 meV in the second, and that gain is counted. One that runs out of steps may have up to 50 meV left. The size correction (after Kumagai and Oba) uses a static permittivity of 14 to 41 by axis.", "Only the nearest neighbours are listed, so longer bonds may be left out.", "The remaining notes are on the crystal's structure and ground state.", "Without spin–orbit coupling, a narrow gap in r²SCAN+rVV10 of a compound of Sb, Te, Hg or Tl can be too wide as well as too narrow."], "caution": "The crystal's structure or ground state is in some doubt; see the notes after the results.", "structure": {"cell": {"a": 7.529, "b": 3.992, "c": 7.664, "beta": 94.54}, "sites": [["Y", "2e", 0.0853, 0.25, 0.241], ["Sb", "2e", 0.4096, 0.25, 0.8234], ["S", "2e", 0.1298, 0.25, 0.6258], ["S", "2e", 0.462, 0.25, 0.3345], ["S", "2e", 0.8115, 0.25, 0.9727]], "relaxed_in": "r²SCAN+rVV10", "starting_structure": "a calculated one from the Alexandria database"}, "values": {"host_band_gap_eV": 1.38, "stable_charges": [1, -1], "further_charges_may_be_stable": true, "transition_levels": [{"charges": "+1/-1", "above_valence_band_eV": 0.79, "below_conduction_band_eV": 0.59}]}, "ground_state": {"method": "r²SCAN+rVV10", "program": "our DFT code", "energy_above_hull_meV_per_atom": 32, "magnetic_order": "none"}, "notes_on_the_results": {"notes": ["VASP then ran HSE06 on three of the defect's structures and on the perfect cell, with the atoms held. Those are the states that were stable in r²SCAN or might become so, and the hybrid hasn't tested any other charge. The valence-band top is the perfect cell's highest level, moved by HSE06's own step from its k-point to the true top, and the gap of 1.4 eV is HSE06's by our DFT code. These values leave out spin–orbit coupling, which narrows the ground state's gap by 0.02 eV. The step from the perfect cell's highest filled level to the valence-band top is 0.37 eV, by two HSE06 runs in our DFT code on r²SCAN+rVV10's structures: the perfect supercell at its one k-point, and the crystal's own cell on a k-mesh. Having only one k-point shifts that level, usually downwards through the exact exchange, and counting the step from it cancels that error.", "As the Fermi level rises through the gap, the defect's charge goes from +1 to −1. (+1/−1) lies 0.79 eV above the valence-band top and 0.59 eV below the conduction-band bottom. It takes more than one electron at once, but there the charge 0 lies 0.05 eV higher, so near that a negative U isn't shown.", "Counting from the valence-band top, the study from r²SCAN+rVV10's energies, in the same gap, has (+1/−1) at 0.84 eV.", "At a charge of +1, it has 3 S at 2.44 to 2.47 Å, where Sb had 3 S at 2.49 to 2.56 Å. At a charge of −1, it has 4 S at 2.54 to 2.85 Å, where Sb had 3 S at 2.49 to 2.56 Å, and lies 0.7 Å off the site.", "The remaining notes are on the crystal's structure and ground state.", "The crystal's relaxation moved far from the starting structure.", "The crystal's strongest bonds, judged by their lengths, formed layers before its relaxation, and now form a three-dimensional network."]}, "run_times": {"this_property": ["Our DFT code, r²SCAN single point, 2 runs (10 atoms): 9 s (40 k-points) and 15 s (168 k-points) on 4 vCPUs (AMD EPYC).", "Our DFT code, r²SCAN single point with band energies (10 atoms, 40 k-points, bands at 93 k-points): 6 s on 16 vCPUs (AMD EPYC).", "Our DFT code, r²SCAN single point with band energies (10 atoms, 40 k-points, bands at 11 k-points): 7 s on 4 vCPUs (AMD EPYC).", "Our DFT code, HSE06 single point with band energies (10 atoms, 72 k-points, bands at 1 k-point): 77 s on 16 vCPUs (Intel Xeon).", "Our DFT code, r²SCAN single point with band energies (10 atoms, 96 k-points, bands at 4 k-points): 10 s on 4 vCPUs (Intel Xeon).", "Our DFT code, r²SCAN DFPT Γ-point phonons, permittivity and Born charges with their ground state (10 atoms, 90 k-points, further k-points of its own for the field's response): 66 s on 16 vCPUs (Intel Xeon).", "pydefect, finite-size charge corrections, 12 runs: 2 to 3 s each on 4 vCPUs, summing to 26 s.", "Our DFT code, HSE06 single point of the perfect supercell for the step to the valence-band top (50 atoms, 1 k-point): 14 s on 16 vCPUs (Intel Xeon).", "Our DFT code, HSE06 single point with band edges for the step to the valence-band top (10 atoms, 112 k-points): 18 s on 16 vCPUs (Intel Xeon).", "Its runs, timed or not, include those on the perfect crystal, and the semilocal search for the defect's structures."]}}